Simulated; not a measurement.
{"formula": "C6H4AgN5", "space_group": "P-1", "property": "one free layer's structure and bands, and the energy to peel it off the crystal", "method": {"name": "r²SCAN+rVV10, with HSE06 for the gap that is marked so", "program": "dft", "known_error": "In our tests its exfoliation energies lay within the wide scatter of measurements for three crystals and 35% under the one measurement for a fourth, the gaps of 11 monolayers were on average a fifth narrower than tunnelling spectra give on a substrate (which itself narrows them), and the ionisation energies of three dichalcogenides were within 0.15 eV of the usual values on a substrate, so that with the narrow gaps their affinities came out 0.4 to 0.6 eV too large, while wide-gap BN's ionisation energy was 1.5 eV too small. Those tests were all without HSE06."}, "notes": ["Here k is in the reciprocal vectors of the layer's cell.", "The layer's values leave out spin–orbit coupling.", "The shortest contact between the crystal's layers is H–H.", "The layer was relaxed with about 14 Å of vacuum between its images, keeping its symmetry, and wasn't tested for distortions or unstable vibrations. Its cell is converged to about 0.3% by its stress, with any steps made between relaxations in fixed cells.", "The space group and the ground state are the bulk crystal's, as are the sizes of the errors in the later notes, though their warnings about the method hold for the layer too.", "The remaining notes are on the crystal's structure and ground state.", "The gap in r²SCAN+rVV10 is typically 20 to 30% too narrow, by our tests."], "caution": "Some of these results are doubtful; see the notes after them.", "values": {"exfoliation_energy_meV_per_Å2": 14.6, "exfoliation_energy_meV_per_atom": 27, "layer_band_gap_eV": 3.08, "layer_gap_is_direct": true, "layer_valence_top_at": "k = (0.5, 0)", "layer_conduction_bottom_at": "k = (0.5, 0)", "layer_band_gap_hse06_eV": 4.23, "layer_ionisation_energy_eV": 5.44, "layer_electron_affinity_eV": 2.37, "layer_magnetic_order": "none", "layer_thickness_between_outermost_nuclei_Å": 5.55, "layer_strain_when_freed_percent": {"least": -1.6, "greatest": -0.2}, "layer_spacing_in_the_crystal_Å": 5.49, "shortest_contact_between_layers_Å": 1.98}, "structure": {"free_layer": {"layer_group_in_its_standard_setting": "p-1", "cell": {"a": 6.211, "b": 9.545, "gamma": 96.7}, "columns": ["element", "x", "y", "height_Å"], "atoms": [["Ag", 0.7712, 0.1208, -0.012], ["Ag", 0.2288, 0.8792, 0.012], ["C", 0.8052, 0.551, -2.352], ["C", 0.8965, 0.4269, -2.148], ["C", 0.9209, 0.6779, -1.982], ["C", 0.1024, 0.4342, -1.583], ["C", 0.2076, 0.3094, -1.289], ["C", 0.2067, 0.567, -1.238], ["C", 0.7933, 0.433, 1.238], ["C", 0.7924, 0.6906, 1.289], ["C", 0.8976, 0.5658, 1.583], ["C", 0.0791, 0.3221, 1.982], ["C", 0.1035, 0.5731, 2.148], ["C", 0.1949, 0.449, 2.352], ["N", 0.1185, 0.6863, -1.425], ["N", 0.4221, 0.3118, -1.154], ["N", 0.1056, 0.1796, -1.061], ["N", 0.4521, 0.1805, -0.835], ["N", 0.2636, 0.1012, -0.773], ["N", 0.7364, 0.8988, 0.773], ["N", 0.5479, 0.8195, 0.835], ["N", 0.8944, 0.8204, 1.061], ["N", 0.5779, 0.6882, 1.154], ["N", 0.8815, 0.3137, 1.425], ["H", 0.6446, 0.5487, -2.777], ["H", 0.8085, 0.3259, -2.406], ["H", 0.8539, 0.7771, -2.111], ["H", 0.3639, 0.5762, -0.751], ["H", 0.6361, 0.4238, 0.751], ["H", 0.1461, 0.2229, 2.111], ["H", 0.1915, 0.6741, 2.406], ["H", 0.3554, 0.4513, 2.777]], "relaxed_in": "r²SCAN+rVV10"}, "bulk_crystal": {"cell": {"a": 6.23, "b": 7.463, "c": 7.937, "alpha": 77.89, "beta": 77.11, "gamma": 67.68}, "sites": [["Ag", "2i", 0.2204, 0.1534, 0.4001], ["C", "2i", 0.008, 0.2815, 0.9505], ["C", "2i", 0.1168, 0.5667, 0.1659], ["C", "2i", 0.12, 0.8022, 0.8978], ["C", "2i", 0.2237, 0.4579, 0.6633], ["C", "2i", 0.2516, 0.2236, 0.9207], ["C", "2i", 0.3616, 0.3111, 0.7734], ["N", "2i", 0.0123, 0.478, 0.3046], ["N", "2i", 0.0296, 0.9153, 0.7568], ["N", "2i", 0.2118, 0.9505, 0.6499], ["N", "2i", 0.3501, 0.7689, 0.8798], ["N", "2i", 0.4024, 0.8628, 0.724], ["H", "2i", 0.3074, 0.5098, 0.1412], ["H", "2i", 0.301, 0.5317, 0.547], ["H", "2i", 0.3521, 0.1131, 1.013], ["H", "2i", 0.4483, 0.7342, 0.2543]], "relaxed_in": "r²SCAN+rVV10", "starting_structure": "a measured one from the Crystallography Open Database"}}, "ground_state": {"method": "r²SCAN+rVV10", "program": "dft", "energy_above_hull_meV_per_atom": 303, "magnetic_order": "none"}, "notes_on_the_results": {"notes": ["Where the edges lie is less sure than the gap, since other valleys may come close.", "In HSE06, by the DFT code, at the same positions and without spin–orbit coupling, the layer's gap is 4.23 eV, direct or nearly so. The crystal's gap in HSE06 is 4.01 eV."]}, "run_times": {"this_property": ["r²SCAN+rVV10 single point, 8 runs (32 atoms): from 8 s to 13 s (both of those: 60 k-points) on 16 vCPUs (AMD EPYC), summing to 82 s.", "r²SCAN+rVV10 relaxation in a fixed cell, 6 runs (32 atoms): from 20 s (12 k-points, cell with vacuum, 9 steps) to 32 s (12 k-points, cell with vacuum, 12 steps) on 16 vCPUs (AMD EPYC), summing to 2.7 min.", "r²SCAN+rVV10 single point with band energies, 3 runs (32 atoms, 12 k-points, cell with vacuum): from 15 s (bands at 15 k-points) to 32 s (bands at 68 k-points) on 16 vCPUs (AMD EPYC), summing to 72 s.", "HSE06 single point with band energies (32 atoms, 6 k-points, bands at 2 k-points, cell with vacuum): 26 s on 32 vCPUs (AMD EPYC).", "HSE06 single point with band energies (32 atoms, 36 k-points, bands at 3 k-points): 33 s on 16 vCPUs (AMD EPYC).", "Together these used 1.8 vCPU-hours."]}}